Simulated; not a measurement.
{"formula": "CoBr2", "space_group": "P-3m1", "property": "the electronic and static permittivities, Born charges and optical vibrations at Γ", "method": {"name": "the dielectric response, starting from the crystal as relaxed in r²SCAN0", "program": "our DFT code", "run_in": "r²SCAN+rVV10, with HSE06's ε∞", "as_run": ["A magnet's response isn't set up here in r²SCAN0, so the crystal was relaxed again in r²SCAN+rVV10. Its cell is then 7.6% smaller, and its gap on the k-mesh is 1.49 eV."], "in_general": "Perturbation theory gives the electronic permittivity and, except in most magnets, the Born charges. Where it can't take the ground state's functional, another stands in. Harmonic vibrations give the ions' part. Against measurements, r²SCAN's electronic permittivity was typically 5% off (HSE06's 2%), at worst 31% high or 66% low, and the top frequency 3%. Across 120 crystals, r²SCAN's static permittivity was typically 4% off below 20, and 21% above. Our DFT code gives the electrons' response and force constants. A repeat uses VASP. Our own scripts take slopes where runs give only forces or Berry phases, impose symmetry and sum rules, find the modes, and apply Gonze and Lee's formulas."}, "values": {"electronic_permittivity": "4.09 (in HSE06, on the structure from r²SCAN+rVV10)", "static_permittivity": 6.2, "refractive_index": "2.023 (in HSE06, on the structure from r²SCAN+rVV10)", "birefringence": "0.208 (in HSE06, on the structure from r²SCAN+rVV10)", "lowest_optical_vibration_at_Γ_in_cm⁻¹": "103 (in r²SCAN+rVV10)", "highest_vibration_at_Γ_without_the_longitudinal_shift_in_cm⁻¹": "196 (in r²SCAN+rVV10)", "highest_vibration_at_Γ_with_the_longitudinal_shift_in_cm⁻¹": 225}, "structure": {"cell": {"a": 3.763, "c": 6.408}, "sites": [["Co", "1a", 0, 0, 0], ["Br", "2d", "1/3", "2/3", 0.2234]], "relaxed_in": "r²SCAN0", "starting_structure": "a calculated one from the Materials Project"}, "notes_on_the_results": {"notes": ["A magnet's response isn't set up here in r²SCAN0, so the crystal was relaxed again in r²SCAN+rVV10. Its cell is then 7.6% smaller, and its gap on the k-mesh is 1.49 eV.", "Our DFT code calculated the vibrations at Γ and the Born charges in r²SCAN+rVV10, from the forces and the Berry phases with atoms moved, for the relaxed crystal, in its magnetic order. Perturbation theory here doesn't take that functional with spin, so the electronic permittivity is HSE06's, on the same structure. The field's k-mesh was a little too coarse. So the response is corrected by half of the change that PBEsol+U shows from that mesh to a converged one, since HSE06's electronic permittivity changed by about that share in our tests. Uncorrected, its mean is 4.06. In our tests HSE06's electronic permittivity was 5% below the measured one in MnO, and 7 to 25% below PBEsol+U's in four oxides.", "Electronic permittivity ε∞, with the ions held: 4.37 in the plane of a and b and 3.54 along c, with a mean of 4.09. Well below the gap and above the vibrations, the mean gives a refractive index of 2.023, and the birefringence is 0.208, with the lower index for a field along c.", "Born charges in e, as means over directions: Co +1.98 (principal values +1.25, +2.34 and +2.34), Br −0.99 (principal values −1.17, −1.17 and −0.63).", "Static permittivity, with the ions free and the cell held: 7.16 in the plane of a and b and 4.18 along c, with a mean of 6.17. Of the 2.07 that the ions add to the mean, 1.86 comes from the vibration at 176 cm⁻¹ (kinetic energy 73% Co and 27% Br) and 0.21 from that at 196 cm⁻¹ (73% Co and 27% Br). The polar vibrations' mean frequency, weighted by what each adds and taken over inverse squares, is 178 cm⁻¹.", "Optical vibrations at Γ, without the longitudinal shift, in cm⁻¹: 103 (×2), 164, 176* (×2), 196*. Those marked * are infrared-active. The lowest one's kinetic energy is 100% Br, and the highest one's 73% Co and 27% Br. With the field that a long polar wave brings, the highest frequency in any direction is 225 cm⁻¹.", "For comparison, the crystal was relaxed again and calculated wholly in PBEsol, with a U of 3.32 eV on Co, without dispersion forces. Its volume there is 4.3% larger. That gives a mean electronic permittivity of 4.50 and a static one of 6.35, with the lowest vibration at 100 cm⁻¹."], "on_the_method": {"caveats": ["Our DFT code calculated the vibrations at Γ and the Born charges in r²SCAN+rVV10, from the forces and the Berry phases with atoms moved, for the relaxed crystal, in its magnetic order. Perturbation theory here doesn't take that functional with spin, so the electronic permittivity is HSE06's, on the same structure. The field's k-mesh was a little too coarse. So the response is corrected by half of the change that PBEsol+U shows from that mesh to a converged one, since HSE06's electronic permittivity changed by about that share in our tests. Uncorrected, its mean is 4.06. In our tests HSE06's electronic permittivity was 5% below the measured one in MnO, and 7 to 25% below PBEsol+U's in four oxides."]}}, "run_times": {"this_calculation": ["Our DFT code, r²SCAN+rVV10 single point (6 atoms, 72 k-points, spin-polarised): 14 s on 4 vCPUs (AMD EPYC).", "Our DFT code, r²SCAN+rVV10 relaxation (6 atoms, 72 k-points, spin-polarised, 9 steps): 38 s on 4 vCPUs (AMD EPYC).", "Our DFT code, r²SCAN+rVV10 relaxation (6 atoms, 300 k-points, spin-polarised, 4 steps): 14 s on 16 vCPUs (AMD EPYC).", "Our DFT code, r²SCAN+rVV10 single point with band energies (6 atoms, 300 k-points, bands at 61 k-points, spin-polarised): 7 s on 16 vCPUs (AMD EPYC).", "Our DFT code, r²SCAN+rVV10 single point with band energies (6 atoms, 300 k-points, bands at 28 k-points, spin-polarised): 12 s on 4 vCPUs (AMD EPYC).", "Our DFT code, r²SCAN+rVV10 finite-difference Γ-point phonons with their ground state (6 atoms, 144 k-points, spin-polarised): 3.9 min on 16 vCPUs (AMD EPYC).", "Our DFT code, r²SCAN+rVV10 single point with Berry-phase polarisation, 4 runs (6 atoms, 192 k-points, spin-polarised): 42 to 60 s each on 4 vCPUs, summing to 3.7 min.", "Our DFT code, HSE06 single point (6 atoms, 36 k-points, spin-polarised): 33 s on 16 vCPUs (Intel Xeon).", "Our DFT code, HSE06 DFPT permittivity and Born charges with their ground state (6 atoms, 36 k-points, spin-polarised): 4.1 min on 16 vCPUs (AMD EPYC).", "Our DFT code, PBEsol+U single point, 7 runs (6 atoms, spin-polarised): from 1 s (50 k-points, light settings) to 3 s (300 k-points) on 4 vCPUs (AMD EPYC), summing to 12 s.", "Our DFT code, PBEsol+U search for the lowest filling of the orbitals, 3 runs (6 atoms, 36 k-points, spin-polarised, light settings): 1 to 4 s each on 4 vCPUs (AMD EPYC), summing to 6 s.", "Our DFT code, PBEsol+U single point with band energies, 4 runs (6 atoms, 300 k-points, spin-polarised): from 3 s (bands at 14 k-points) to 6 s (bands at 62 k-points) on 4 vCPUs (AMD EPYC), summing to 18 s.", "Our DFT code, PBEsol+U DFPT permittivity and Born charges with their ground state (6 atoms, 36 k-points, spin-polarised): 12 s on 4 vCPUs (AMD EPYC).", "Our DFT code, PBEsol+U DFPT permittivity and Born charges with their ground state (6 atoms, 144 k-points, 192-point k-mesh for the field's response in a reduced basis, 1,600-point k-mesh for the sum of the electric susceptibility, spin-polarised): 83 s on 16 vCPUs (AMD EPYC).", "Our DFT code, PBEsol+U relaxation, 2 runs (6 atoms, spin-polarised): 11 s (300 k-points, 4 steps) and 16 s (72 k-points, 11 steps) on 4 vCPUs (AMD EPYC).", "Our DFT code, PBEsol+U DFPT Γ-point phonons, permittivity and Born charges with their ground state (6 atoms, 144 k-points, 192-point k-mesh for the field's response in a reduced basis, 1,600-point k-mesh for the sum of the electric susceptibility, spin-polarised): 89 s on 16 vCPUs (AMD EPYC).", "Together these used 3.5 vCPU-hours."]}}